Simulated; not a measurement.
{"formula": "K2Cu(SO4)Cl2", "space_group": "Pnma", "property": "effective masses", "method": {"name": "r²SCAN without spin–orbit coupling or phonons, as the bare bands' conductivity masses, averaged over each edge's carriers at 300 K", "program": "The DFT code and BoltzTraP2 26.3.1"}, "notes": ["A carrier's mass is the harmonic mean over directions.", "The distance to the next band is the least at one k-point, among the states within 0.1 eV of the edge.", "A density-of-states mass is that of one band with both spins which would hold as many carriers.", "The moments are held in their order, which a real crystal may have lost at 300 K. Another order, even of nearly the same energy, can halve or double a heavy mass.", "Values are capped at 50 mₑ. A heavier mass is only rough, and the interpolation's noise can make it far too light.", "Coordinates of k are in the reciprocal axes of the conventional cell.", "The remaining notes are on the crystal's structure and ground state.", "r²SCAN can choose the wrong magnetic order, or give one to a crystal that really has none."], "caution": "Some of these results are doubtful; see the notes after them.", "structure": {"cell": {"a": 7.739, "b": 6.073, "c": 16.37}, "sites": [["K", "4c", 0.1173, 0.25, 0.2138], ["K", "4c", 0.1187, 0.25, 0.5949], ["Cu", "4c", 0.1199, 0.25, 0.9607], ["S", "4c", 0.1294, 0.25, 0.8017], ["Cl", "4c", 0.3389, 0.25, 0.0509], ["Cl", "4c", 0.3982, 0.25, 0.4521], ["O", "4c", 0.2758, 0.25, 0.8626], ["O", "4c", 0.4734, 0.25, 0.6425], ["O", "8d", 0.1325, 0.0516, 0.7511]], "relaxed_in": "r²SCAN", "starting_structure": "a measured one from the Crystallography Open Database"}, "values": {"electron_mass_mₑ": 15, "electron_masses_by_direction_mₑ": {"along a": 5.2, "along b": "over 50", "along c": "over 50"}, "electron_density_of_states_mass_mₑ": 11, "effective_density_of_conduction_states_at_300_K_per_cm3": 9.5e+20, "conduction_bottom_at": "zone-boundary point k = (0.5, 0, 0)", "distance_to_the_next_conduction_band_of_its_spin_eV": 0.0, "distance_to_the_conduction_bottom_of_the_other_spin_eV": 3.56, "hole_mass_mₑ": 2.9, "hole_masses_by_direction_mₑ": {"along b": 1.0, "along a": 20, "along c": "over 50"}, "hole_density_of_states_mass_mₑ": 9.1, "effective_density_of_valence_states_at_300_K_per_cm3": 6.9e+20, "valence_top_at": "near k = (0.45, 0.47, 0.25)", "distance_to_the_next_valence_band_of_its_spin_eV": 0.0, "distance_to_the_valence_top_of_the_other_spin_eV": 0.04}, "ground_state": {"method": "r²SCAN", "program": "dft", "energy_above_hull_meV_per_atom": 0, "magnetic_order": "ferromagnetic", "kind_of_order_is_decided_in_this_method": false}, "notes_on_the_results": {"notes": ["Electrons, whose edge lies at the zone-boundary point k = (0.5, 0, 0): 5.24 mₑ along a, 150 along b and 280 along c, with a harmonic mean of 14.9. Their density-of-states mass, that of one band with both spins which would hold as many carriers as all their valleys do, is 11.2 mₑ. Two bands of one spin meet at the edge, to within 5 meV. The other spin's edge lies about 3.56 eV higher.", "Holes, whose edge lies at a point near k = (0.45, 0.47, 0.25): 1.03 mₑ along b, 20.1 along a and 230 along c, with a harmonic mean of 2.91. Their density-of-states mass, that of one band with both spins which would hold as many carriers as all their valleys do, is 9.14 mₑ. Two bands of one spin meet at the edge, to within 5 meV. The other spin's edge lies about 0.04 eV lower.", "HSE06 puts the valence top at Γ, so the holes' masses may differ from these.", "The gap of these bands, 1.46 eV, is well under HSE06's, 3.44, but HSE06 can overstate the gaps of such compounds, so either may be the nearer.", "The remaining notes are on the crystal's structure and ground state.", "The magnetic order is undecided, since the lowest states are too close to rank with confidence.", "The gap depends on the order: in r²SCAN and on the same k-points, another state, with opposed spins and no net moment, has a gap that is 0.09 eV wider.", "Without a U, the gap in r²SCAN of a compound with moments on an open d shell can be several times too narrow."], "on_the_method": {"known_error": "We have no test on magnets or on bands as narrow as its electrons', whose masses depend strongly on the functional, and whose real carriers often hop as small polarons."}}, "run_times": {"this_property": ["r²SCAN single point with band energies, 9 runs (40 atoms, 64 k-points, spin-polarised): from 46 s (bands at 2 k-points) to 4.1 min (bands at 160 k-points) on 16 vCPUs (AMD EPYC), summing to 24 min.", "BoltzTraP2, band interpolation and Boltzmann transport (40 atoms, 16 bands, 542 irreducible k-points): 12 s on 4 vCPUs (AMD EPYC).", "Together these used 6.4 vCPU-hours."]}}